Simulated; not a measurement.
{"fragment": "CH3C(CH2)(CH3)N", "formula": "C4H8N", "covered_by": "Si*, 20 in the cell, or 14.8 a nm²", "face": "Mo₃Si(110)", "about": "Part of a network of reactions for the thermal atomic layer deposition of Mo3Si on itself. The slab was cut from the crystal at rev-vdW-DF2's lattice (a = 4.891 Å), and is 6.7 Å thick, with its lowest 44% of atoms held and Si outermost. In rev-vdW-DF2 it had the lowest surface energy of 15 endings of 5 low-index faces that aren't polar, each in its smallest cell, at chemical potentials midway between those of the film's equilibria with its two neighbouring solids. In rev-vdW-DF2's tests of this slab with Cl, CO and an adatom, a finer k-mesh than the energies' moved an energy of adsorption by up to 0.008 eV (0.5%), a wider cell (where the site was the same) by 0.005 eV (0.3%), and more held layers by 0.05 eV (3.1%), where the percentages are of those energies' mean size.", "method": "Plane-wave PAW DFT in our DFT code. rev-vdW-DF2 made the structures and vibrations, from starts that learned potentials proposed, and r²SCAN+rVV10, optB88-vdW and RPBE are single points on those structures. optB88-vdW is close kin to rev-vdW-DF2, so their agreement shows little. RPBE has no dispersion, so it binds large fragments too weakly, to the slab and to each other. A star marks what is adsorbed. Energies are electronic, with no zero-point energy unless they say so. PET-MAD ran with D3 dispersion. The slab is Mo48Si24, with its lowest 32 atoms held, in a cell of 1.35 nm² by 25 Å, with a dipole correction. Its k-mesh is 2×2 shifted for structures and 3×3 shifted for energies, which are extrapolated from a Gaussian smearing of 0.2 eV. Each energy had a search for lower electronic states. rev-vdW-DF2's also tested for a magnet, and the other methods have spin only where it found one. In a bond or a structure the slab's atoms are marked (s) and the layer's (l), and z is from the slab's highest atom under the layer alone. Atoms count as bonded within 1.22 times the sum of their covalent radii plus 0.1 Å, and hollows of different stacking aren't told apart. Wavenumbers are with the slab held still, so by the reduced mass the stretch of a bond to one of its atoms is too low, by up to about half where that atom is much the lighter. The layer is held still too, so the stretch of a heavy atom's bond to one of its light atoms can be several times too low. The layer serves as the surface. Its atoms stay near their places in the lowest arrangement found in which all touch the slab, and none of the slab's moves by over about 1.8 Å. Each energy is taken against that layer alone. Whatever the equation names is added to the whole layer. Whether such a layer would form, or last at a process's temperature, isn't tested here.", "the_layer_alone_in_rev-vdW-DF2": {"copies_by_their_bonds": {"Si to 3 Mo and 2 Si": 8, "Si to 2 Mo and 1 Si": 4, "Si to 1 Mo and 1 Si": 4, "Si to 2 Mo and 2 Si": 2, "Si to 1 Mo": 2}, "contacts_of_bonding_length_between_copies": {"Si–Si": 27}}, "known_errors": ["Against 9 binding energies of H, O and small molecules on Ru, Rh and Ir, derived from measurements, the mean absolute error was 0.33 eV (29% of the mean size) in rev-vdW-DF2, 0.49 (43%) in r²SCAN+rVV10, 0.33 (29%) in optB88-vdW and 0.29 (25%) in RPBE. In rev-vdW-DF2, all of them were too strong. RPBE's error is mostly that of NH₃ and two alkanes, which it binds too weakly or not at all. In rev-vdW-DF2, 7 differences between them of over 0.2 eV (0.61 on average) were 25% off, and 100% had the right sign. So rev-vdW-DF2 missed our pass mark (0.2 eV and 25%, with differences under 50% off and 85% right in sign). Trends between faces are barely tested. No measured case had a halogen, a precursor or a large ligand, or was on Mo or a compound.", "That check is of clean faces. Among spectators only two values were checked, water's binding among O on Ru and CO's barrier to burning among O on Rh (with 0.44 of a layer, against the measured 0.5), and the mean absolute error was 0.18 eV (20% of the mean size) in rev-vdW-DF2, 0.33 (37%) in r²SCAN+rVV10, 0.18 (21%) in optB88-vdW and 0.27 (30%) in RPBE. These are too few for a pass.", "A lower arrangement may exist. A fragment that is no step's reactant has seldom had such a start.", "Of 161 random states and tops on covered faces, a search twice as long from another seed found one lower by over 0.1 eV for 29 (18%), by 1.12 eV at most, and only a higher one for 25. It found one for 1 of the 2 that had none.", "In 14 random cases with no spin in the narrower cells, VASP's r²SCAN+rVV10 gave the saddles' heights over their two ends within 0.008 eV of this program's on average (1.0% of their mean size), and 0.04 eV at worst."], "search": "The learned potential PET-MAD relaxed 112 starts, and then 96 changes to the lowest. Another learned potential relaxed the lowest again, with more starts. DFT relaxed 5 of the proposed structures.", "reaction": "4 CH4(g) + NH3(g) → CH3C(CH2)(CH3)N* + 5.5 H2(g)", "its_energy_eV": {"covered": {"rev-vdW-DF2": 2.09, "r²SCAN+rVV10": 2.46, "optB88-vdW": 1.7, "RPBE": 3.97, "range": "2.27 eV, 89% of their mean size (0.76 eV without RPBE)", "signs": "agree"}, "clean": {"rev-vdW-DF2": 2.17, "r²SCAN+rVV10": 2.62, "optB88-vdW": 2.11, "RPBE": 3.99}}, "rise_from_the_clean_face_eV": {"rev-vdW-DF2": -0.08, "r²SCAN+rVV10": -0.17, "optB88-vdW": -0.4, "RPBE": -0.02, "range": "0.38 eV, 227% of their mean size (0.32 eV without RPBE)", "signs": "too near zero to tell"}, "in_rev-vdW-DF2": {"bonded": "C to 1 Si; N to 2 Si", "bonded_on_the_clean_face": "C to 1 Si; N to 2 Mo and 1 Si", "bonds_to_the_slab_Å": {"C1–Si(l)": [1.94], "N13–Si(l)": [1.75, 1.78]}, "own_bonds_Å": {"C1–C4": 1.56, "C4–C5": 1.53, "C4–C9": 1.53, "C4–N13": 1.51}, "bader_charge_e": -2.1, "bader_charges_e": {"C1": -0.66, "C4": 0.33, "C5": 0.01, "C9": 0.03, "N13": -1.83}, "work_function_eV": {"the_layer_alone": 4.7, "with_it": 4.29}, "structure_Å": "C1 0.00 0.00 3.47; H2 1.05 -0.28 3.67; H3 -0.62 -0.72 4.03; C4 -0.29 1.46 3.93; C5 -1.73 1.53 4.45; H6 -2.00 2.56 4.74; H7 -1.82 0.90 5.35; H8 -2.46 1.17 3.71; C9 0.66 1.89 5.05; H10 0.56 1.21 5.91; H11 1.71 1.86 4.72; H12 0.43 2.91 5.38; N13 -0.09 2.39 2.76; Si(l) -0.33 -0.33 1.59; Si(l) -1.28 3.30 1.85; Si(l) 1.20 1.84 1.65"}, "doubts": ["Some of these results are doubtful; see the notes after them."], "notes_on_the_results": {"doubts": ["CH3C(CH2)(CH3)N* moves an atom of the slab or the layer by 1.54 Å, so it doesn't simply lie on the face as that was cut.", "In rev-vdW-DF2 1 of 5 starts of CH3C(CH2)(CH3)N* didn't stay as they were. The lowest of those left the surface or changed its bonds, 0.02 eV above the given state."]}, "run_times": ["a search for a fragment's layers with the learned potential PET-MAD (104 atoms): 2,033 s on 16 vCPUs (AMD EPYC).", "anneals by molecular dynamics, and relaxations with a learned potential, and not DFT (92 atoms): 119 s on one shared H100.", "relaxations with a learned potential, and not DFT, 2 runs (92 to 105 atoms): 2 to 28 s each on one shared H100.", "rev-vdW-DF2 relaxation of a slab in our DFT code, 10 runs (92 to 105 atoms): 88 to 748 s each on 16 vCPUs (AMD EPYC, Intel Xeon).", "rev-vdW-DF2 single point on a slab in our DFT code, with a search for lower electronic states, 5 runs (92 to 105 atoms): 17 to 721 s each on 16 vCPUs (AMD EPYC, Intel Xeon).", "a search for a fragment's poses with the learned potential PET-MAD (105 atoms): 1,018 s on 16 vCPUs (AMD EPYC).", "r²SCAN+rVV10 single point on a slab in our DFT code, with a search for lower electronic states, 2 runs (92 to 105 atoms): 166 to 210 s each on 16 vCPUs (AMD EPYC, Intel Xeon).", "optB88-vdW single point on a slab in our DFT code, with a search for lower electronic states, 2 runs (92 to 105 atoms): 67 to 113 s each on 16 vCPUs (AMD EPYC, Intel Xeon).", "RPBE single point on a slab in our DFT code, with a search for lower electronic states, 2 runs (92 to 105 atoms): 47 to 129 s each on 16 vCPUs (AMD EPYC, Intel Xeon).", "rev-vdW-DF2 force constants of an adsorbate by finite differences in our DFT code, 3 runs (105 atoms): 490 to 1,964 s each on 16 vCPUs (AMD EPYC, Intel Xeon)."]}